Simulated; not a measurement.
{"formula": "Nb3Ru5", "space_group": "Cmmm", "property": "Bader charges", "method": {"name": "r²SCAN, with Bader's analysis of the density", "program": "our DFT code", "known_error": "In our tests on over 100 crystals, our DFT code's and VASP's mean charges of an element differed by 0.01 e in the median, and by about 0.3 e at most, in perchlorates, where our DFT code's match a calculation with all the electrons."}, "notes": ["Sites are numbered by element in the order of the structure's list, and are given only where an element's atoms differ by 0.05 e or more.", "A Bader charge is not an oxidation state: in a salt it's usually smaller, and in an alloy it also counts how the atoms share the space.", "Our own script averages the atoms' charges, and gives any maximum of the density on a bond between two like atoms of a non-metal or metalloid to those atoms.", "Electrons between the atoms, as in an electride, count as an atom's unless the density has a maximum there."], "caution": "The crystal's structure or ground state is in some doubt; see the notes after the results.", "values": {"mean_charges_e": {"Nb": 1.28, "Ru": -0.77}, "charges_of_unlike_sites_e": {"Nb1": 1.24, "Nb2": 1.3, "Ru1": -0.46, "Ru2": -0.8, "Ru3": -0.88}, "mean_basin_volumes_Å3": {"Nb": 12.5, "Ru": 16.8}}, "structure": {"cell": {"a": 7.008, "b": 8.308, "c": 4.178}, "sites": [["Nb", "2a", 0, 0, 0], ["Nb", "4j", 0, 0.2895, 0.5], ["Ru", "2b", 0.5, 0, 0], ["Ru", "4e", 0.25, 0.25, 0], ["Ru", "4h", 0.2172, 0, 0.5]], "relaxed_in": "r²SCAN", "starting_structure": "a calculated one from the Open Quantum Materials Database"}, "ground_state": {"method": "r²SCAN", "program": "our DFT code", "energy_above_hull_meV_per_atom": 32, "magnetic_order": "none"}, "notes_on_the_results": {"notes": ["The remaining notes are on the crystal's structure and ground state.", "The crystal lies 32 meV per atom above another structure of this formula, one from our own calculations in space group Pbam."]}, "run_times": {"this_property": ["Our DFT code, r²SCAN single point with Bader charges (8 atoms, 720 k-points): 26 s on 4 vCPUs (AMD EPYC)."]}}